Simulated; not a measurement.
{"formula": "MgCd3Te4", "space_group": "I-42m", "property": "point defect", "of": {"defect": "interstitial Te"}, "method": {"name": "r²SCAN+rVV10 supercell at one k-point, searched from several starting structures in PBEsol, corrected for its size, and set against HSE06's band edges", "program": "VASP 6.6.1, with our DFT code for the band edges and the permittivity, and pydefect 0.10.1 for the correction", "known_error": "This sort of defect wasn't checked systematically, but donors' levels deeper than 0.1 eV were 0.4 eV from measured ones on average, and anion vacancies' 0.6 eV; formation energies were 0.5 eV off for Schottky and Frenkel pairs, nearly all in halides, and a like calculation of neutral oxygen vacancies was 0.8 eV off."}, "notes": ["Charges from +2 to −2 were calculated, in a supercell of 48 atoms whose images lie 12.2 Å apart. There, at one mean-value k-point, away from Γ, VASP relaxed 17 defect structures with PBEsol, and then, with r²SCAN+rVV10, the best at each charge that the defect held. A relaxation stops, often at its first step in the second functional, once it is predicted to gain under 4 meV more in the first or 8 meV in the second, and that gain is counted. One that runs out of steps may have up to 50 meV left. The size correction (after Kumagai and Oba) uses a static permittivity of 9.5.", "Each charge's spin was chosen in PBEsol, at a k-point that splits degenerate levels, so a higher one may be the true one. Only its likeliest places were calculated, so a lower one may have been missed. Only the nearest neighbours are listed, so longer bonds may be left out.", "The remaining notes are on the crystal's structure and ground state.", "The gap in r²SCAN+rVV10 is typically 20 to 30% too narrow, by our tests.", "With spin–orbit coupling a gap in r²SCAN+rVV10 is usually too narrow, so it needn't be nearer the real one than the gap without."], "caution": "Some of these results are doubtful; see the notes after them.", "values": {"stable_charges": null, "transition_levels": null, "formation_energy_with_fermi_level_at_valence_band_top_eV": null, "formation_energy_with_fermi_level_in_mid_gap_eV": null}, "structure": {"cell": {"a": 6.497, "c": 12.993}, "sites": [["Mg", "2a", 0, 0, 0], ["Cd", "2b", 0, 0, 0.5], ["Cd", "4d", 0, 0.5, 0.25], ["Te", "8i", 0.2472, 0.2472, 0.1237]], "relaxed_in": "r²SCAN+rVV10", "starting_structure": "a calculated one from the Alexandria database"}, "ground_state": {"method": "r²SCAN+rVV10", "program": "our DFT code", "energy_above_hull_meV_per_atom": 2, "magnetic_order": "none"}, "notes_on_the_results": {"notes": ["The band edges are HSE06's, by our DFT code, 2.0 eV apart. Aligned by the mean electrostatic potential, HSE06's valence-band top lies 0.24 eV below r²SCAN+rVV10's, and its conduction-band bottom 0.14 eV above r²SCAN+rVV10's, whose gap is 1.63 eV with the supercell's settings. These values leave out spin–orbit coupling, which narrows the ground state's gap by 0.26 eV. Unless it is said below, a deep level stays put while those edges move, so its depth changes by that edge's shift.", "The defect's levels aren't settled, since at a charge of −2 the whole cell rearranged. Started from the same rearrangement, the perfect supercell gains nothing that matters in PBEsol, so the rearrangement is the defect's own, and reaches too far for this cell.", "The study goes on without counting those runs of the defect, so none of the numbers below is settled. That leaves no calculated state at a charge of −2, though one there may be stable. It may lie far lower, so any formation energy below may be far too high, and any charge beyond those that were calculated is a guess. As the Fermi level rises through the gap, the defect's charge goes from +2 to +1, then 0. (+2/+1) lies 0.00 eV above the valence-band top and 2.01 eV below the conduction-band bottom. (+1/0) lies 0.33 eV above the valence-band top and 1.68 eV below the conduction-band bottom.", "At a charge of 0, it has 1 Cd at 2.74 Å, 1 Te at 2.76 Å and 1 Mg at 2.87 Å, and one Te atom has moved 1.3 Å away from it. At a charge of +1, with one unpaired electron and 56% of the atoms' spin on two Te, it has 2 Te at 2.73 to 3.30 Å, 1 Cd at 2.82 Å and 1 Mg at 2.97 Å, and one Te atom has moved 1.2 Å away from it. At a charge of +2, it has 3 Te at 2.91 Å, 1 Mg at 3.02 Å and 2 Cd at 3.08 Å.", "Formation energy, not settled: 1.76 eV with the Fermi level in mid-gap (1.43 eV at the valence-band top and 1.76 eV at the conduction-band bottom), under the conditions of growth that favour the defect most, with a chemical potential, counted from the element at 0 K, of −0.09 eV for Te, in equilibrium with solid CdTe from the Materials Project and solid MgTe₂ from the Materials Project. Under the conditions that favour it least, it costs 0.95 eV more. These energies put the crystal 2 meV per atom above its competing phases of other formulas, which is within the functional's error, so it is taken as level with them, which narrows the chemical potentials' range or fixes them.", "At a charge of +1 the defect can capture an electron from the conduction-band bottom, which frees 1.68 eV. Its luminescence isn't settled, since its levels aren't, so these numbers are only for information. The atoms then move, by 5.5 amu^½ Å in mass-weighted distance, and give 0.29 eV to phonons, so the emission peaks at 1.39 eV. Of that relaxation, 0.07 eV is the correction for the cell's size, mostly for the ions' polarisation beyond it. The motion and its forces are only those within the cell. By the forces that set off that motion, the phonons' mean energy is 17 meV, and so the Huang–Rhys factor is 17. That makes the band 0.16 eV wide at half its height in the cold, and 0.29 eV at 300 K. The two states' parabolas cross 1.7 eV up, which is the classical barrier to capture without light. Any error in HSE06's gap passes into these energies.", "That near the valence-band top, and at so high a charge, (+2/+1) may not lie in the gap at all, given the error of the correction for the cell's size.", "These further numbers aren't settled. A state at a charge of −2 isn't counted, since the whole cell rearranged. If it is counted, then by r²SCAN+rVV10's own states, at +2, +1, 0, −1 and −2, the uncounted state at a charge of −2 misses being stable by 0.56 eV."]}, "run_times": {"this_property": ["Our DFT code, r²SCAN single point, 2 runs (8 atoms): 9 s (32 k-points) and 12 s (147 k-points) on 4 vCPUs (AMD EPYC).", "Our DFT code, r²SCAN single point with band energies, 3 runs (8 atoms): from 8 s (32 k-points, bands at 10 k-points) to 14 s (32 k-points, bands at 39 k-points) on 4 vCPUs (AMD EPYC), summing to 33 s.", "Our DFT code, HSE06 single point with band energies (8 atoms, 32 k-points, bands at 1 k-point): 45 s on 16 vCPUs (AMD EPYC).", "Our DFT code, r²SCAN DFPT Γ-point phonons, permittivity and Born charges with their ground state (8 atoms, 75 k-points, 7×7×7 k-mesh for the density and further k-points of its own for the field's response): 57 s on 16 vCPUs (AMD EPYC).", "pydefect, finite-size charge corrections, 17 runs: 2 to 3 s each on 4 vCPUs, summing to 38 s.", "Its runs, timed or not, include those on the perfect crystal, and any on an element, but not those behind its hull of competing phases."]}}